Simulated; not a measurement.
{"formula": "Ba2CaReO6", "space_group": "P-1", "property": "refractive index and optical absorption", "method": {"name": "r²SCAN by independent particles, moved to HSE06's gap, without excitons, local fields, phonons or spin–orbit coupling", "program": "our DFT code", "known_error": "We have no test on magnets, and in our tests on 54 other crystals with direct gaps over 1.2 eV, it missed the refractive index measured below the gap by 3% on average."}, "notes": ["Spin–orbit coupling, which is left out, may change the gap and this spectrum.", "The onsets share the error of HSE06's gap. In our one test on a magnet of a 4d or 5d metal HSE06's gap was about 2 eV wider than the measured one, and in 44 magnetic insulators of 3d metals it missed by 0.7 eV on average.", "The remaining notes are on the crystal's structure and ground state.", "The crystal's structure is within 0.1 Å of space group R-3.", "The ground state's two gaps alone don't show whether spin–orbit coupling has inverted the bands.", "The magnetic orders were compared without spin–orbit coupling, which is strong on Re, and can change which is lowest.", "r²SCAN can choose the wrong magnetic order, or give one to a crystal that really has none."], "caution": "Some of these results are doubtful; see the notes after them.", "structure": {"cell": {"a": 5.902, "b": 5.903, "c": 5.905, "alpha": 60.42, "beta": 60.38, "gamma": 60.36}, "sites": [["Ba", "2i", 0.2501, 0.2501, 0.2503], ["Ca", "1a", 0, 0, 0], ["Re", "1h", 0.5, 0.5, 0.5], ["O", "2i", 0.2517, 0.2912, 0.7331], ["O", "2i", 0.2704, 0.7508, 0.7061], ["O", "2i", 0.2903, 0.7276, 0.2528]], "relaxed_in": "r²SCAN", "starting_structure": "a measured one from the Crystallography Open Database"}, "values": {"refractive_index_at_long_wavelengths": 3.22, "electronic_permittivity": 10.4, "refractive_index_at_589_nm": 0.08, "refractive_index_at_589_nm_by_polarisation": {"at 29° from a": 0.06, "at 58° from b": 0.08, "nearly perpendicular to the ab plane": 0.13}, "birefringence_at_long_wavelengths": 1.008, "birefringence_at_589_nm": 0.067, "abbe_number": null, "onset_of_direct_absorption_at_1_per_μm_eV": 1.33, "onset_above_band_gap_eV": 0.1, "onset_of_direct_absorption_at_10_per_μm_eV": 1.33, "direct_absorption_at_589_nm_per_μm": 35, "efficiency_of_an_ideal_solar_cell_0.5_μm_thick_by_direct_absorption_percent": 25.7}, "ground_state": {"method": "r²SCAN", "program": "our DFT code", "energy_above_hull_meV_per_atom": 0, "magnetic_order": "antiferromagnetic", "kind_of_order_is_decided_in_this_method": false}, "repeats": [{"of": "an absorption spectrum", "report": ["Where the record gives no value, any figure that this repeat has for it isn't a value either.", "Optical spectrum by independent particles, in VASP with r²SCAN, on the structure that r²SCAN relaxed in our DFT code, without excitons, local fields, phonons or spin–orbit coupling. It takes from our DFT code what the highest bands add to ε₁. VASP's own direct gap at our DFT code's k-point is 0.25 eV, against 0.22 in our DFT code. VASP's spectrum is moved to the first run's gaps in HSE06, which weren't repeated here.", "It gives: photon energy at which absorption reaches 1 per μm, 1.33 eV; height of the onset of absorption above the band gap, 0.10 eV; absorption coefficient at 589 nm, 33.57 per μm; spread of the onset of absorption between polarisations, 0.02 eV; electronic permittivity by independent particles, 9.63; long-wave birefringence by independent particles, 0.851; limiting solar efficiency of a film 500 nm thick, 25.8%.", "The following aren't converged in VASP, but are given, since they differ from our DFT code's by far more than they change between VASP's k-meshes: electronic permittivity by independent particles (9.49 on the coarser mesh); long-wave birefringence by independent particles (0.812 on the coarser mesh).", "What follows moves so much on a coarser k-mesh that VASP's result doesn't count as converged, and so it is set aside: refractive index at 589 nm, 0.13 (0.15 on the coarser); birefringence at 589 nm, 0.084 (0.067 on the coarser).", "Its Kane energy, 0.25 eV, doesn't describe the edge, since other k-points absorb strongly just above the gap.", "A run of VASP's spectrum on a denser k-mesh didn't finish."]}], "notes_on_the_results": {"notes": ["Every transition is moved up by 1.11 eV, which makes the least direct gap 1.33 eV, as in HSE06. The band gap in HSE06 is 1.23 eV, and without phonons nothing is absorbed between the two.", "The transition across r²SCAN's least direct gap is weak: its Kane energy 2|p|²/m is 0.25 eV, as a mean over polarisations. No transition at that point up to 3.0 eV higher has a mean Kane energy of 1 eV. But absorption is strong just above that gap, so the transition across the least direct gap doesn't describe the edge.", "Up to 8 eV, the mean ε₂, smoothed, has peaks of 37 at 1.4 eV and 6.7 at 5.1 eV.", "Light of 589 nm lies above the direct gap, so the index there is the real part of a complex one, which we haven't tested and which can change fast with the wavelength. The mean index rises by 0.3054 from 656 to 486 nm, for an Abbe number of -3.0, which doesn't count, since the crystal absorbs at or near those wavelengths.", "Sunlight (AM1.5G) offers 38.4 mA/cm² above the band gap of 1.23 eV, of which a film 500 nm thick on a mirror, with no reflection at its front, absorbs 30.0 by direct transitions. With only the radiative loss of a perfect absorber with that gap, a film's efficiency would be 25.7%. That is as uncertain as the absorption near the edge.", "The shift exceeds the gap that it corrects, so the strength of the absorption near the edge is uncertain. Where that absorption is strong, the index is uncertain too, even at long wavelengths. In a magnet one shift for all transitions is crude, and those within an ion's own shell, which colour many such crystals, are missing. If p, d or f levels of Re form a band edge, spin–orbit coupling mixes them, which can brighten a weak or forbidden transition, though not one that parity forbids.", "HSE06 can hold up moments and open a false gap in a compound of a 4d or 5d metal that is really a metal, as many ruthenates and molybdates are.", "The remaining notes are on the crystal's structure and ground state.", "The crystal's relaxation began in space group I4/m with 10 atoms in the primitive cell, and didn't keep that symmetry.", "Without a U, the gap in r²SCAN of a compound with moments on an open d shell can be several times too narrow."]}, "run_times": {"this_property": ["Our DFT code, HSE06 single point with band energies (20 atoms, 24 k-points, bands at 13 k-points, spin-polarised): 1.8 min on 16 vCPUs (Intel Xeon).", "Our DFT code, r²SCAN single point with independent-particle optics, 2 runs (20 atoms, 288 k-points, spin-polarised): 2.7 min (1 k-point for the optics, 64 empty bands) and 76 min (102 empty bands) on 16 vCPUs (AMD EPYC).", "Together these used 21 vCPU-hours."]}}